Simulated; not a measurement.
{"formula": "La6RuIrPt2", "space_group": "R3", "property": "plasma frequency and Fermi velocity", "method": {"name": "r²SCAN", "program": "The DFT code and BoltzTraP2 26.3.1", "known_error": "In our tests on 28 metals, its plasma frequencies missed the measured ones by 13% in the median and were mostly too high, most of all in the magnets Fe and FeSn, at 1.7 and 2.6 times the measured."}, "notes": ["BoltzTraP2 interpolated the bands from 980 irreducible k-points. The sums over the Fermi surface are at 300 K, without spin–orbit coupling. The plasma frequency is Drude's, unscreened. All electrons are taken to have one mean free path λ, which isn't calculated. Correlations that make electrons heavier are left out."], "values": {"plasma_frequency_eV": 2.13, "rms_fermi_velocity_1e5_m_per_s": 2.78, "resistivity_times_mean_free_path_1e-16_ohm_m2": 32.3, "lowest_plasma_frequency_eV": 2.13, "highest_plasma_frequency_eV": 2.15, "resistivity_times_mean_free_path_along_best_axis_1e-16_ohm_m2": 31.8, "resistivity_times_mean_free_path_along_worst_axis_1e-16_ohm_m2": 33.5}, "structure": {"cell": {"a": 7.264, "c": 20.156}, "sites": [["La", "9b", -0.0026, 0.6508, 0], ["La", "9b", 0.0132, 0.3305, 0.8323], ["Ru", "3a", 0, 0, 0.7556], ["Ir", "3a", 0, 0, 0.2518], ["Pt", "3a", 0, 0, 0.0771], ["Pt", "3a", 0, 0, 0.5782]], "relaxed_in": "r²SCAN", "starting_structure": "a calculated one from the Alexandria database"}, "ground_state": {"method": "r²SCAN", "program": "dft", "energy_above_hull_meV_per_atom": 55, "magnetic_order": "none"}, "notes_on_the_results": {"notes": ["The plasma frequency is 2.13 eV in the ab plane and 2.15 along c, with a root mean square of 2.13. On their own k-mesh, these sums have 0.69 states per eV and atom at the Fermi level.", "The resistivity times λ is 31.8 × 10⁻¹⁶ Ω m² in the ab plane and 33.5 along c, with a harmonic mean of 32.3."]}, "run_times": {"this_property": ["r²SCAN single point with band energies, 7 runs (10 atoms, 196 k-points): from 18 s (bands at 56 k-points) to 1.9 min (bands at 980 k-points) on 16 vCPUs (AMD EPYC), summing to 6.7 min.", "BoltzTraP2, band interpolation and Boltzmann transport, 4 runs (10 atoms): from 2 s (6 bands, 56 irreducible k-points) to 5 s (7 bands, 980 irreducible k-points) on 4 vCPUs (AMD EPYC), summing to 12 s.", "Together these used 1.8 vCPU-hours."]}}